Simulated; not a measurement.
{"formula": "AgSn4Se6", "space_group": "Cm", "property": "relaxed structure and formation energy", "method": {"name": "r²SCAN+rVV10", "program": "dft"}, "notes": ["A learned potential took the relaxation's first steps, and DFT finished it. No distortion of lower symmetry was looked for, except any that an order of spins or orbitals brings, so the crystal may be unstable against one.", "The values with spin–orbit coupling rest on a further run, with no atom moved. All the others leave it out.", "The hull is built from a list of measured and predicted phases of these elements, in the same method. Most of those were relaxed by a learned potential and then loosely by DFT, which in a few left the potential's cell as it was.", "In our tests the cohesive energies of 22 transition metals missed by 0.4 eV per atom on average, and a compound carries its elements' errors in proportion.", "The states at the Fermi level are averaged over about 0.1 eV.", "A label such as Sn1 counts that element's sites, in the structure's order.", "The formation energy is relative to fcc Ag, grey Sn and trigonal Se.", "Our list of phases has no other structure of this formula, so none was compared."], "caution": "Some of these results are doubtful; see the notes after them.", "values": {"formation_energy_eV_per_atom": -0.318, "energy_above_hull_meV_per_atom": 106, "cohesive_energy_eV_per_atom": 3.34, "band_gap_eV": 0.0, "states_at_fermi_level_per_eV_per_atom": 0.2, "unenhanced_sommerfeld_coefficient_mJ_per_K2_per_mol_of_atoms": 0.46, "density_g_per_cm3": 6.19, "volume_Å3_per_atom": 25.77, "magnetic_order": "none", "formation_energy_with_spin_orbit_eV_per_atom": -0.312, "band_gap_with_spin_orbit_eV": 0.0, "states_at_fermi_level_with_spin_orbit_per_eV_per_atom": 0.2, "dimensions_of_bonding": 3, "is_polar": true, "nearest_neighbours_Å": {"Sn–Se": 2.6, "Ag–Se": 2.75, "Ag–Sn": 2.75}, "neighbours": {"Ag": "1 Sn at 2.75 Å and 5 Se (1 at 2.75, 2 at 2.91 and 2 at 2.94 Å)", "Sn1": "5 Se (2 at 2.72, 1 at 2.82 and 2 at 3.19 Å) and 1 Ag at 2.75 Å", "Sn2": "5 Se (2 at 2.85, 1 at 2.89 and 2 at 3.10 Å)", "Sn3": "6 Se at 2.60 to 3.16 Å [SnSe₆ octahedron, uneven bonds, angles 79 to 103°]", "Se1": "1 Ag at 2.75 Å and 5 Sn (3 at 2.82 and 2 at 3.05 Å)", "Se2": "5 Sn (2 at 2.74, 1 at 2.89 and 2 at 3.16 Å)", "Se3": "3 Sn (1 at 2.69, 1 at 2.85 and 1 at 3.10 Å), 2 Ag at 2.91 and 2.94 Å and 1 Se at 3.01 Å", "Se4": "3 Sn (1 at 2.60, 1 at 2.72 and 1 at 3.19 Å) and 1 Se at 3.01 Å"}, "shortest_distances_of_other_pairs_Å": {"Sn–Sn": 4.0}, "lowest_mixture_of_other_formulas": [{"formula": "SnSe", "space_group": "Pnma", "share_of_atoms": 0.364, "formation_energy_eV_per_atom": -0.478, "structure_is_from": "the Materials Project"}, {"formula": "AgSnSe2", "space_group": "R-3m", "share_of_atoms": 0.364, "formation_energy_eV_per_atom": -0.357, "structure_is_from": "the Materials Project"}, {"formula": "SnSe2", "space_group": "P-3m1", "share_of_atoms": 0.273, "formation_energy_eV_per_atom": -0.443, "structure_is_from": "the Materials Project"}], "energy_above_that_mixture_meV_per_atom": 106}, "structure": {"cell": {"a": 8.355, "b": 8.207, "c": 8.27, "beta": 90.68}, "sites": [["Ag", "2a", 0, 0, 0], ["Sn", "2a", 0.042, 0, 0.6712], ["Sn", "2a", 0.5067, 0, 0.9392], ["Sn", "4b", 0.2769, 0.2437, 0.3278], ["Se", "2a", 0.0018, 0, 0.3326], ["Se", "2a", 0.4977, 0, 0.2881], ["Se", "4b", 0.2421, 0.2557, 0.0042], ["Se", "4b", 0.2473, 0.2548, 0.6405]], "relaxed_in": "r²SCAN+rVV10", "before_relaxation": {"source": "a calculated one from the Alexandria database", "space_group": "Cm", "cell": {"a": 8.776, "b": 8.425, "c": 8.204, "beta": 90.81}, "sites": [["Ag", "2a", 0, 0, 0], ["Sn", "2a", 0.1358, 0, 0.6879], ["Sn", "2a", 0.5577, 0, 0.9579], ["Sn", "4b", 0.2837, 0.2531, 0.3345], ["Se", "2a", 0.0738, 0, 0.3428], ["Se", "2a", 0.5794, 0, 0.3044], ["Se", "4b", 0.3274, 0.2373, 0.0053], ["Se", "4b", 0.3362, 0.2471, 0.6535]]}}, "notes_on_the_results": {"notes": ["The crystal's relaxation moved far from the starting structure.", "Through its 5 Se, Ag shares edges with 8 Sn, and corners with 4 Ag (Ag–Se–Ag 177°) and 1 Sn. Through its 5 Se, Sn1 shares edges with 4 Sn, and corners with 1 Ag and 4 Sn (Sn–Se–Sn 165°). Through its 5 Se, Sn2 shares edges with 4 Ag and 4 Sn, and corners with 4 Sn (Sn–Se–Sn 159°). Through its 6 Se, Sn3 shares edges with 2 Ag and 8 Sn, and corners with 4 Sn (Sn–Se–Sn 166 to 173°).", "No lower state came from starting with parallel spins."], "on_the_method": {"known_error": "On compounds with a large volume per atom in our tests, it missed measured formation enthalpies by 0.06 eV per atom and volumes by 1.7% on average. Its competing phases and elements may have used any of our builds. Put on one zero, their energies agreed within 0.13 meV per atom in nine of ten, but about one magnetic run in fifty ended in another state."}}, "run_times": {"relaxation_and_ground_state": ["The learned potential PET-MAD, first guess at the structure, which DFT may not use (11 atoms): 12 s on 4 vCPUs (AMD EPYC).", "r²SCAN+rVV10 single point, 2 runs (11 atoms): 28 s (108 k-points, light settings) and 36 s (32 k-points, spin-polarised) on 4 vCPUs (Intel Xeon).", "r²SCAN+rVV10 single point, 3 runs (11 atoms): from 7 s (108 k-points, spin-polarised, light settings) to 24 s (288 k-points) on 16 vCPUs, summing to 50 s.", "r²SCAN+rVV10 relaxation, 3 runs (11 atoms): from 53 s (150 k-points, 8 steps) to 70 s (288 k-points, 6 steps) on 16 vCPUs (Intel Xeon), summing to 3.0 min.", "r²SCAN+rVV10 single point with band energies (11 atoms, 150 k-points, bands at 219 k-points): 68 s on 16 vCPUs (Intel Xeon).", "r²SCAN+rVV10 single point with density of states (11 atoms, 75 k-points, 600-point k-mesh for the density of states): 31 s on 16 vCPUs (Intel Xeon).", "r²SCAN+rVV10+SOC single point with density of states (11 atoms, 75 k-points, 600-point k-mesh for the density of states): 2.0 min on 16 vCPUs (Intel Xeon).", "Together these used 2.1 vCPU-hours."]}}